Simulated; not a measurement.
{"formula": "BaSr3Zn", "space_group": "Pm-3m", "property": "orbital make-up of the electronic states", "method": {"name": "r²SCAN, with Löwdin's projections of the states", "program": "our DFT code", "known_error": "In our tests on 61 crystals, our DFT code and VASP agreed within 0.05 eV on a centre and 1 point on a share nine times in ten, but another choice of orbitals often changes a share by 10 to 60% of itself, and typically moves a centre by 0.1 eV, or by 0.3 for an early metal's d and 0.7 for a metal's p."}, "notes": ["Our DFT code projects the states on free atoms' orbitals, made orthogonal by Löwdin's method, and our own script averages over energy, so counts and shares are approximate.", "The remaining notes are on the crystal's structure and ground state.", "r²SCAN can give a metal moments that are too large, or that the real one lacks, and can choose the wrong order."], "structure": {"cell": {"a": 6.364}, "sites": [["Ba", "1a", 0, 0, 0], ["Sr", "3c", 0, 0.5, 0.5], ["Zn", "1b", 0.5, 0.5, 0.5]], "relaxed_in": "r²SCAN", "starting_structure": "a calculated one from the Alexandria database"}, "values": {"filled_shells": null, "shares_at_the_fermi_level_percent": null}, "ground_state": {"method": "r²SCAN", "program": "our DFT code", "energy_above_hull_meV_per_atom": 45, "magnetic_order": "ferrimagnetic"}, "notes_on_the_results": {"notes": ["A run for this analysis departs from the ground state's: a moment differs by 0.20 μB. So one of the two isn't converged, or they are in different states. For that reason its figures, which follow, don't count as the crystal's values. Filled states per atom, of the shells that this analysis covers, with their centre, and in brackets their mean energies around the 10% and the 90% mark: Ba 5p, 6.0 electrons at −15.00 eV (−15.02 to −14.98); Zn 3d, 10.0 electrons at −7.45 eV (−7.49 to −7.43). Energies are from the Fermi level, and states are counted down to −17 eV. A shell may have gaps between its marks, and a little weight in a distant band can pull either one far out.", "A run for this analysis departs from the ground state's: a moment differs by 0.20 μB. So one of the two isn't converged, or they are in different states. For that reason its figures, which follow, don't count as the crystal's values. States at the Fermi level, per eV and per atom of each element: Ba 5d 0.852, Sr 4d 0.441 and Zn 3d 0.002. So the states there are 30% Ba 5d, 47% Sr 4d and 23% in other orbitals. The d shells of Ba and Sr are wide enough to take in part of their neighbours' states, so their shares can be too high. All the states, of both spins, per eV and atom: 0.564 at the Fermi level. Below it they average 1.016 over 0.3 eV and 0.765 over 1.5 eV, and above it 1.471 and 1.552. Averaged over about 0.1 eV, the curve that gives those means has 1.556 at its own Fermi level, so the figures at the Fermi level depend much on how the states are smeared and sampled. Within 1.5 eV of the Fermi level, and averaged over about 0.1 eV, that density is highest (2.06) at +1.00 eV. It is lowest (0.51) at the lower end of that range."]}, "run_times": {"this_property": ["Our DFT code, r²SCAN single point with density of states, 4 runs (5 atoms, 6×6×6 k-mesh, 11×11×11 k-mesh for the density of states, spin-polarised): 33 to 69 s each on 4 vCPUs (AMD EPYC), summing to 3.4 min.", "Our DFT code, r²SCAN single point with density of states, 4 runs (5 atoms, 9×9×9 k-mesh, 11×11×11 k-mesh for the density of states, spin-polarised): 24 to 28 s each on 16 vCPUs (AMD EPYC), summing to 1.7 min.", "Together these used 41 vCPU-minutes.", "Of these, the runs added for the analysis of the shells (methods run: r²SCAN) used 21 vCPU-minutes.", "Of these, the runs added for the analysis of the Fermi level (methods run: r²SCAN) used 20 vCPU-minutes.", "A calculation may also rest on runs that weren't added for it."]}}